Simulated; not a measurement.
{"material": "amorphous B₀.₈Ge₀.₂O₁.₆ on 4H-SiC", "family": "amorphous insulators on GaN and silicon carbide", "design": {"channel": "4H-SiC", "host": "B", "guest": "Ge", "share": 0.2, "nitrogen": 0}, "what": "one cell of amorphous B₀.₈Ge₀.₂O₁.₆", "formula": "B40Ge10O80", "method": "Quenched from the melt with the learned potential PET-MAD, which also gave the vibrations, and relaxed with its cell in r²SCAN (our DFT code). The gap with vibrations is from one snapshot, so its difference from the gap at rest is noisy. A gap is at Γ. It passes over one filled level for every 20 anions, and up to as many empty ones that are spread over fewer than ten atoms. The optical permittivity is from r²SCAN in VASP.", "check_against_measurements": {"summary": "Barriers for holes were compared with 18 photoemission values from three groups, mostly of simple oxides on GaN. A change of insulator within one group's values was 0.63 eV off, against 1.03 eV for predicting no change, but among the metal oxides alone it was hardly better than predicting no change. Barriers for electrons failed the same check (1.6 eV off, no better than no change), and oxynitrides, the interface's own dipole and the other properties are unchecked.", "properties": {"barrier for holes": {"bar": "missed, with an error in a change of 0.63 eV, where 0.5 was allowed and predicting no change gives 1.03", "least_change_taken_as_resolved": "0.65 eV"}}, "failed": {"barrier for electrons": "an error in a change of 1.63 eV, against a bar of 0.50 and 1.60 for predicting no change"}}, "known_limit": "Against 12 measured cases on GaN and SiC, ten of this method's conduction edges were within about 0.8 eV, as often high as low. MgO's was about 3 eV too low, and that of an oxide of Al and Ti 1.5 eV too high. So a change in the barrier for electrons between insulators was no better than predicting none.", "caveats": ["By our own rule, a cell is partly crystallised if its cations' strongest Bragg peak is over half a perfect crystal's. Glassy ones have 0.15 to 0.4 of it, and some lie between.", "The hybrid's gaps of these glasses can miss those of real films by about 2 eV either way. Silica's is 9.9 eV against a measured 8.9 (Afanas'ev and Stesmans, 2000), and MgO's barriers on GaN are 2.3 eV for holes and 0.1 for electrons, against a measured 1.2 and 2.8 (Supardan and colleagues, 2019)."], "quench_ps": 13.8, "partly_crystallised": false, "density_g_cm3": 2.081, "optical_permittivity_zz": 2.084, "gap_ev": {"r2scan": 5.693, "hse06": 6.915, "dielectric_dependent_pbe0": 10.188, "dielectric_dependent_pbe0_with_vibrations": 9.533}, "cations": {"B": {"anions_around": 2.975, "median_bond_angstrom": 1.367}, "Ge": {"anions_around": 4.0, "median_bond_angstrom": 1.744}}, "largest_force_left_ev_angstrom": 0.041, "structure_from_learned_potential": {"lattice_angstrom": [[12.487, 0.0, 0.0], [0.0, 12.487, 0.0], [0.0, 0.0, 12.487]], "sites_fractional": [["O", 0.5856, 0.1711, 0.0733], ["B", 0.4909, 0.0575, 0.2643], ["B", 0.3329, 0.8637, 0.5546], ["O", 0.3772, 0.5168, 0.2219], ["O", 0.2159, 0.2598, 0.015], ["O", 0.0483, 0.1314, 0.2616], ["O", 0.0419, 0.4499, 0.8484], ["O", 0.2433, 0.81, 0.2622], ["B", 0.9004, 0.933, 0.1759], ["O", 0.247, 0.9792, 0.1741], ["B", 0.7421, 0.9251, 0.0567], ["O", 0.3292, 0.5662, 0.6294], ["O", 0.5682, 0.5113, 0.9854], ["Ge", 0.1415, 0.9411, 0.4702], ["O", 0.4865, 0.4206, 0.5475], ["O", 0.9033, 0.8306, 0.5822], ["O", 0.0389, 0.6604, 0.3182], ["O", 0.7136, 0.5918, 0.0819], ["B", 0.9899, 0.1213, 0.1694], ["O", 0.8264, 0.0311, 0.3637], ["O", 0.5419, 0.0183, 0.1775], ["O", 0.1513, 0.3524, 0.7305], ["Ge", 0.9276, 0.7378, 0.2793], ["O", 0.1411, 0.2277, 0.5919], ["O", 0.4758, 0.0794, 0.8798], ["B", 0.8359, 0.0223, 0.4605], ["O", 0.5283, 0.3883, 0.2734], ["O", 0.1182, 0.1218, 0.9204], ["B", 0.6667, 0.2396, 0.0478], ["B", 0.5556, 0.3351, 0.5494], ["B", 0.914, 0.8976, 0.8267], ["Ge", 0.5509, 0.7392, 0.8525], ["O", 0.6486, 0.3473, 0.0333], ["O", 0.5504, 0.0347, 0.4712], ["B", 0.1943, 0.3098, 0.6381], ["O", 0.1618, 0.9234, 0.0171], ["B", 0.9311, 0.4148, 0.4277], ["B", 0.4378, 0.5958, 0.2674], ["O", 0.223, 0.8665, 0.5577], ["B", 0.8357, 0.7833, 0.9503], ["O", 0.3861, 0.2413, 0.8206], ["O", 0.6985, 0.4722, 0.3075], ["B", 0.5662, 0.4023, 0.9867], ["B", 0.5988, 0.0301, 0.5688], ["B", 0.1092, 0.2156, 0.2966], ["O", 0.0603, 0.5808, 0.4925], ["O", 0.6079, 0.933, 0.6179], ["Ge", 0.1543, 0.3498, 0.1028], ["O", 0.4829, 0.1642, 0.2905], ["B", 0.2355, 0.9189, 0.2645], ["O", 0.8925, 0.7942, 0.8569], ["O", 0.8568, 0.7029, 0.0201], ["O", 0.8549, 0.3779, 0.1641], ["B", 0.2933, 0.7166, 0.2398], ["O", 0.6492, 0.6677, 0.9204], ["B", 0.8016, 0.6553, 0.1026], ["Ge", 0.5708, 0.2652, 0.323], ["B", 0.1273, 0.1701, 0.4999], ["B", 0.8758, 0.9244, 0.628], ["B", 0.0816, 0.4346, 0.7482], ["O", 0.67, 0.0045, 0.0421], ["B", 0.4341, 0.3378, 0.8434], ["O", 0.1538, 0.9038, 0.7972], ["O", 0.6391, 0.122, 0.6105], ["O", 0.2365, 0.4604, 0.1124], ["O", 0.3306, 0.8597, 0.8574], ["O", 0.2324, 0.7359, 0.7545], ["O", 0.3936, 0.6959, 0.2814], ["O", 0.938, 0.0302, 0.1433], ["B", 0.6449, 0.5891, 0.9967], ["B", 0.6159, 0.9113, 0.7251], ["O", 0.3046, 0.1143, 0.9363], ["O", 0.3509, 0.8944, 0.045], ["O", 0.4856, 0.3459, 0.9392], ["O", 0.7, 0.2457, 0.2713], ["B", 0.2537, 0.9334, 0.075], ["O", 0.5852, 0.2794, 0.4616], ["O", 0.2897, 0.3438, 0.5974], ["O", 0.1365, 0.2211, 0.4032], ["O", 0.7691, 0.2026, 0.0424], ["O", 0.6181, 0.9905, 0.7999], ["O", 0.1437, 0.2997, 0.2337], ["O", 0.0992, 0.0649, 0.5176], ["O", 0.5956, 0.3041, 0.648], ["O", 0.2074, 0.974, 0.3536], ["B", 0.5898, 0.478, 0.2908], ["O", 0.5415, 0.5764, 0.295], ["Ge", 0.8786, 0.2879, 0.0584], ["O", 0.4538, 0.6606, 0.789], ["B", 0.601, 0.0652, 0.0992], ["B", 0.569, 0.0842, 0.8226], ["O", 0.4911, 0.8189, 0.9514], ["O", 0.8436, 0.0117, 0.5646], ["B", 0.2104, 0.1685, 0.9573], ["O", 0.4267, 0.4221, 0.7747], ["O", 0.387, 0.9442, 0.5054], ["O", 0.9684, 0.9642, 0.8958], ["O", 0.3905, 0.7857, 0.6052], ["O", 0.4406, 0.984, 0.329], ["Ge", 0.7811, 0.361, 0.2809], ["B", 0.3915, 0.1491, 0.8809], ["B", 0.9366, 0.8182, 0.4774], ["O", 0.2415, 0.6406, 0.1785], ["B", 0.2827, 0.5379, 0.1714], ["O", 0.7969, 0.906, 0.1502], ["B", 0.0318, 0.5015, 0.5645], ["B", 0.4598, 0.9839, 0.4359], ["B", 0.001, 0.4008, 0.9364], ["O", 0.6056, 0.182, 0.7878], ["O", 0.9677, 0.8587, 0.2205], ["O", 0.971, 0.4155, 0.5301], ["Ge", 0.1053, 0.9823, 0.9045], ["B", 0.0216, 0.5792, 0.3887], ["O", 0.8358, 0.6619, 0.2059], ["O", 0.9049, 0.3474, 0.9331], ["B", 0.2372, 0.8328, 0.8055], ["O", 0.9595, 0.494, 0.3568], ["Ge", 0.3515, 0.6864, 0.6969], ["O", 0.7617, 0.8629, 0.9692], ["O", 0.6207, 0.8065, 0.7529], ["O", 0.8615, 0.3384, 0.3949], ["B", 0.6167, 0.202, 0.6803], ["Ge", 0.3838, 0.4383, 0.6424], ["O", 0.8726, 0.7633, 0.4082], ["O", 0.0607, 0.5082, 0.6688], ["O", 0.0304, 0.8617, 0.4432], ["B", 0.3894, 0.858, 0.9499], ["O", 0.986, 0.2069, 0.0999], ["O", 0.0456, 0.4086, 0.0371], ["O", 0.8782, 0.9428, 0.7338]]}, "structure_after_r2scan": {"lattice_angstrom": [[13.115, -0.007, -0.379], [-0.007, 12.226, -0.116], [-0.379, -0.116, 12.15]], "sites_fractional": [["O", 0.5877, 0.1738, 0.0824], ["B", 0.4984, 0.0702, 0.2823], ["B", 0.3349, 0.8553, 0.5417], ["O", 0.399, 0.5367, 0.1574], ["O", 0.1958, 0.2417, 0.0127], ["O", 0.0545, 0.1229, 0.2412], ["O", 0.0156, 0.4583, 0.8453], ["O", 0.234, 0.7919, 0.2719], ["B", 0.8969, 0.9357, 0.1544], ["O", 0.2896, 0.9468, 0.1738], ["B", 0.7268, 0.9238, 0.0511], ["O", 0.3139, 0.5458, 0.6177], ["O", 0.5657, 0.5119, 0.9689], ["Ge", 0.1515, 0.9413, 0.4558], ["O", 0.4535, 0.3883, 0.5528], ["O", 0.9195, 0.8623, 0.5703], ["O", 0.0327, 0.6685, 0.3127], ["O", 0.7143, 0.5877, 0.0654], ["B", 0.986, 0.1229, 0.1518], ["O", 0.8772, 0.1098, 0.4036], ["O", 0.5492, 0.0262, 0.198], ["O", 0.1327, 0.3618, 0.7391], ["Ge", 0.9266, 0.7454, 0.2664], ["O", 0.1029, 0.2386, 0.5898], ["O", 0.4551, 0.0662, 0.8918], ["B", 0.8856, 0.0842, 0.5001], ["O", 0.5266, 0.4104, 0.2881], ["O", 0.1162, 0.0707, 0.961], ["B", 0.6622, 0.2421, 0.0514], ["B", 0.5425, 0.3312, 0.5665], ["B", 0.9371, 0.8707, 0.8334], ["Ge", 0.5584, 0.7233, 0.8235], ["O", 0.6431, 0.3509, 0.0335], ["O", 0.5254, 0.0714, 0.5147], ["B", 0.1664, 0.3097, 0.6468], ["O", 0.2052, 0.8613, 0.0184], ["B", 0.9176, 0.439, 0.4419], ["B", 0.4468, 0.6123, 0.2275], ["O", 0.2303, 0.8546, 0.5357], ["B", 0.8108, 0.7856, 0.9339], ["O", 0.363, 0.2314, 0.8437], ["O", 0.6947, 0.4932, 0.2954], ["B", 0.559, 0.4027, 0.9863], ["B", 0.6068, 0.0483, 0.5843], ["B", 0.106, 0.2113, 0.289], ["O", 0.059, 0.6007, 0.4967], ["O", 0.6337, 0.9419, 0.6052], ["Ge", 0.1516, 0.3435, 0.0992], ["O", 0.4885, 0.18, 0.3047], ["B", 0.2453, 0.9027, 0.261], ["O", 0.8565, 0.8017, 0.8365], ["O", 0.843, 0.7072, 0.005], ["O", 0.8486, 0.3809, 0.1773], ["B", 0.2877, 0.7011, 0.2443], ["O", 0.6584, 0.6495, 0.8873], ["B", 0.7974, 0.6552, 0.0883], ["Ge", 0.5725, 0.2859, 0.3378], ["B", 0.1205, 0.1713, 0.5009], ["B", 0.9213, 0.9489, 0.6406], ["B", 0.0709, 0.4497, 0.7551], ["O", 0.6494, 0.9965, 0.0472], ["B", 0.4146, 0.3285, 0.8599], ["O", 0.1784, 0.8955, 0.7976], ["O", 0.6583, 0.132, 0.6387], ["O", 0.2547, 0.4326, 0.1108], ["O", 0.3557, 0.8524, 0.8397], ["O", 0.2487, 0.7269, 0.7408], ["O", 0.3921, 0.7003, 0.2646], ["O", 0.9286, 0.0347, 0.1196], ["B", 0.6478, 0.5821, 0.9748], ["B", 0.6071, 0.9046, 0.7048], ["O", 0.2923, 0.0921, 0.9494], ["O", 0.3876, 0.8755, 0.036], ["O", 0.475, 0.3421, 0.9543], ["O", 0.6906, 0.2619, 0.2812], ["B", 0.2942, 0.8966, 0.0731], ["O", 0.5975, 0.2997, 0.4804], ["O", 0.263, 0.322, 0.6116], ["O", 0.1265, 0.2162, 0.4003], ["O", 0.7606, 0.2066, 0.0422], ["O", 0.5636, 0.9729, 0.78], ["O", 0.1381, 0.3003, 0.2331], ["O", 0.1296, 0.0632, 0.5263], ["O", 0.5767, 0.3043, 0.6727], ["O", 0.2098, 0.9743, 0.3366], ["B", 0.5908, 0.4993, 0.2803], ["O", 0.5468, 0.5993, 0.2612], ["Ge", 0.8647, 0.2956, 0.063], ["O", 0.4631, 0.6413, 0.7585], ["B", 0.5972, 0.0661, 0.1112], ["B", 0.5356, 0.0697, 0.8251], ["O", 0.5108, 0.7973, 0.9333], ["O", 0.8977, 0.0538, 0.6028], ["B", 0.2001, 0.1378, 0.975], ["O", 0.4037, 0.4104, 0.7856], ["O", 0.3876, 0.9469, 0.517], ["O", 0.006, 0.8756, 0.9226], ["O", 0.3889, 0.7671, 0.5802], ["O", 0.4523, 0.997, 0.3482], ["Ge", 0.772, 0.3766, 0.2887], ["B", 0.3728, 0.1341, 0.8974], ["B", 0.9445, 0.8438, 0.4636], ["O", 0.238, 0.6103, 0.1987], ["B", 0.2944, 0.5258, 0.1555], ["O", 0.7945, 0.9121, 0.141], ["B", 0.0311, 0.5276, 0.5748], ["B", 0.455, 0.0022, 0.4595], ["B", 0.99, 0.4126, 0.9411], ["O", 0.5777, 0.1697, 0.805], ["O", 0.9648, 0.8611, 0.1969], ["O", 0.9619, 0.445, 0.5465], ["Ge", 0.1275, 0.9319, 0.923], ["B", 0.0152, 0.5933, 0.3907], ["O", 0.8349, 0.6636, 0.1948], ["O", 0.8933, 0.3695, 0.9466], ["B", 0.2598, 0.8252, 0.7955], ["O", 0.9471, 0.5102, 0.3635], ["Ge", 0.3532, 0.6707, 0.676], ["O", 0.7377, 0.8616, 0.9582], ["O", 0.6184, 0.7968, 0.7248], ["O", 0.8431, 0.3655, 0.4145], ["B", 0.6079, 0.2032, 0.7043], ["Ge", 0.3604, 0.4155, 0.6475], ["O", 0.8776, 0.7875, 0.3931], ["O", 0.0691, 0.5337, 0.6805], ["O", 0.035, 0.8779, 0.4261], ["B", 0.4165, 0.8432, 0.9346], ["O", 0.9739, 0.2173, 0.0931], ["O", 0.0539, 0.4182, 0.0347], ["O", 0.9468, 0.9416, 0.749]]}, "run_times": ["r²SCAN and HSE06 on the channel's crystal in our DFT code (8 atoms): 8 s on 16 vCPUs (Intel Xeon).", "melt, quench and vibrations of the glass with PET-MAD, 6 runs (130 atoms): 2,185 to 4,788 s each on 4 vCPUs (AMD EPYC, Intel Xeon).", "r²SCAN relaxation of the glass in our DFT code, 6 runs (130 atoms): 280 to 979 s each on 16 vCPUs (AMD EPYC, Intel Xeon).", "levels of the glass in our DFT code, once with HSE06 and twice with dielectric-dependent PBE0, 6 runs (130 atoms): 328 to 1,250 s each on 16 vCPUs (AMD EPYC, Intel Xeon).", "melt and quench of the insulator on the channel with PET-MAD, 10 runs (297 atoms): 1,166 to 2,501 s each on 16 vCPUs (AMD EPYC, Intel Xeon).", "r²SCAN relaxation of the stack in our DFT code, 10 runs (393 atoms): 218 to 578 s each on 16 vCPUs (AMD EPYC, Intel Xeon)."]}